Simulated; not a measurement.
{"formula": "C16H13ClN2O3", "space_group": "Cc", "property": "refractive index and optical absorption", "method": {"name": "r²SCAN+rVV10 by independent particles, moved to HSE06's gap, without excitons, local fields, phonons or spin–orbit coupling", "program": "dft", "known_error": "In our tests on three crystals of molecules or rare-gas atoms the refractive index was 6 to 9% too high, partly because their relaxed cells are denser than the measured ones."}, "notes": ["Local fields, which are strong in a molecule or a molecular ion, would lower the index most along its bonds, and can halve the birefringence, though they hardly changed a carbonate's.", "The onsets rest on HSE06's gap, which is too narrow in such crystals, and leave out excitons, which lower a real edge and so take back much of that error, or reverse it. In our two tests, that gap lay 0.3 and 0.4 eV above the measured edge of absorption.", "Coordinates of k are in the reciprocal axes of the conventional cell.", "The remaining notes are on the crystal's structure and ground state.", "In a crystal of molecules, the gap in r²SCAN+rVV10 was typically 35 to 45% narrower than by G₀W₀ in our tests."], "values": {"refractive_index_at_long_wavelengths": 1.93, "electronic_permittivity": 3.71, "refractive_index_at_589_nm": 2.07, "refractive_index_at_589_nm_by_polarisation": {"nearly perpendicular to the ab plane": 1.94, "along b": 2.12, "at 3° from a": 2.13}, "birefringence_at_long_wavelengths": 0.079, "birefringence_at_589_nm": 0.185, "abbe_number": 7.0, "onset_of_direct_absorption_at_1_per_μm_eV": 3.34, "onset_above_band_gap_eV": 0.14, "onset_of_direct_absorption_at_10_per_μm_eV": 3.35, "direct_absorption_at_589_nm_per_μm": 0, "efficiency_of_an_ideal_solar_cell_0.5_μm_thick_by_direct_absorption_percent": 1.9}, "structure": {"cell": {"a": 24.355, "b": 4.607, "c": 12.33, "beta": 99.74}, "sites": [["C", "4a", 0, 0.0107, 0], ["C", "4a", 0.0362, 0.1473, 0.4509], ["C", "4a", 0.0465, 0.2518, 0.6319], ["C", "4a", 0.065, 0.3798, 0.7329], ["C", "4a", 0.0678, 0.3179, 0.5357], ["C", "4a", 0.108, 0.4209, 0.236], ["C", "4a", 0.1113, 0.4811, 0.0416], ["C", "4a", 0.1311, 0.3539, 0.1423], ["C", "4a", 0.2505, 0.1389, 0.4167], ["C", "4a", 0.2561, 0.2241, 0.526], ["C", "4a", 0.2845, 0.2533, 0.3473], ["C", "4a", 0.2963, 0.4288, 0.5654], ["C", "4a", 0.3234, 0.4631, 0.3866], ["C", "4a", 0.3298, 0.4456, 0.9965], ["C", "4a", 0.3698, 0.2225, 0.04], ["C", "4a", 0.4605, 0.2696, 0.451], ["H", "4a", 0.0394, 0.1389, 0.3647], ["H", "4a", 0.0459, 0.3306, 0.8038], ["H", "4a", 0.1242, 0.3111, 0.3124], ["H", "4a", 0.1289, 0.4235, 0.9695], ["H", "4a", 0.1644, 0.1957, 0.1492], ["H", "4a", 0.2293, 0.1328, 0.579], ["H", "4a", 0.28, 0.1762, 0.2632], ["H", "4a", 0.3019, 0.5084, 0.1512], ["H", "4a", 0.3497, 0.4425, 0.8331], ["H", "4a", 0.3737, 0.1672, 0.1272], ["H", "4a", 0.4278, 0.1075, 0.7849], ["H", "4a", 0.436, 0.4372, 0.7662], ["H", "4a", 0.436, 0.1761, 0.6025], ["O", "4a", 0.0053, 0.0491, 0.6103], ["O", "4a", 0.4196, 0.2621, 0.73], ["O", "4a", 0.4538, 0.2282, 0.3498], ["N", "4a", 0.3982, 0.0933, 0.9754], ["N", "4a", 0.4342, 0.1161, 0.5202], ["Cl", "4a", 0.2007, 0.1164, 0.8645]], "relaxed_in": "r²SCAN+rVV10", "starting_structure": "a measured one from the Crystallography Open Database"}, "ground_state": {"method": "r²SCAN+rVV10", "program": "dft", "energy_above_hull_meV_per_atom": 273, "magnetic_order": "none"}, "notes_on_the_results": {"notes": ["Every transition is moved up by 0.70 eV, which makes the least direct gap 3.34 eV, as in HSE06. The band gap in HSE06 is 3.21 eV, and without phonons nothing is absorbed between the two.", "The transition across r²SCAN+rVV10's least direct gap, at a point near k = (0, 0.36, 0), is allowed: its Kane energy 2|p|²/m is 2.28 eV, as a mean over polarisations. That is summed over the 2 transitions within about 0.03 eV of the lowest. Another strong transition lies only 0.12 eV higher, and isn't counted.", "The polarisations' onsets lie close together: their spread, from where one reaches 1 per μm to where all do, is 0.06 eV.", "Up to 10 eV, the mean ε₂, smoothed by 0.1 eV, has peaks of 12 at 3.5 eV, 2.4 at 4.9 eV, 2.6 at 5.7 eV and 1.6 at 7.5 eV."]}, "run_times": {"this_property": ["HSE06 single point with band energies (70 atoms, 25 k-points, bands at 7 k-points): 69 s on 32 vCPUs (Intel Xeon).", "r²SCAN+rVV10 single point with independent-particle optics (70 atoms, 24 k-points, 12-point k-mesh for the optics, 279 bands, k·p interpolation between the k-points): 70 s on 16 vCPUs (Intel Xeon).", "r²SCAN+rVV10 single point with independent-particle optics (70 atoms, 24 k-points, 1 k-point for the optics, 97 empty bands): 59 s on 16 vCPUs (Intel Xeon).", "Together these used 71 vCPU-minutes."]}}